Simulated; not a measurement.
{"property": "capture of carriers at a defect's level", "host": "β-Si₃N₄", "formula": "Si3N4", "space_group": "P6_3/m", "defect": "an interstitial H next to an interstitial O", "symbol": "H_i–O_i", "level": "(0/-1)", "method": "Every value is calculated by DFT, and not measured, in our plane-wave PAW DFT code. Each is under its method's name: the screened hybrid HSE06; DD-r²SCAN, which is r²SCAN with a share of 1/ε∞ = 0.248 of unscreened exact exchange; the middle-range hybrid HISS; or plain r²SCAN, whose gap is too narrow. The cell has 168 sites, on r²SCAN's lattice, with one mean-value k-point and smooth cutoffs centred on 510 eV (HSE06 and HISS) and 540 eV (DD-r²SCAN and r²SCAN). Each charge's start came from a search of many sites, shapes and spins in r²SCAN and HSE06, on an earlier build. HSE06 relaxed those starts. To find two states that a downhill path joins, one charge's structure is then given the other charge and relaxed. Each method relaxed both states at those spins, and followed each along the line through the minima, with closed shells kept unpolarised. Lower electronic states were searched for at both minima's structures, and not at the other points. The points take a looser SCF tolerance than the default, which moved a test's energy by under 0.2 meV. Where the carrier leaves its orbital on the defect, the difference of the two curves is extended as a straight line. Levels have Kumagai and Oba's correction (Phys. Rev. B 89, 195205), and count from that method's own band edges. The ions beyond the cell are added, as a second vibration that a point charge displaces, to the relaxation energies, Huang–Rhys factors, light, barriers and cross-sections. Cross-sections follow Alkauskas, Yan and Van de Walle (Phys. Rev. B 90, 075202), on each method's anharmonic curves. All take HSE06's electron–phonon coupling with the bands within 26 meV of the edge, uncorrected for the cell's charge, and a point charge's Sommerfeld factor at HSE06's harmonic mean mass. That analysis is by our own code. There is no spin–orbit coupling, dispersion term, vibrational entropy or narrowing of the gap by vibrations.", "lab_check": {"result": "This kind missed most of the marks that were set before it was compared with measurements. Only its levels passed. The figures are HSE06's, mostly for Si, Ge and GaN, and no gate oxide or silicon nitride was checked.", "levels": "Passed in HSE06 and DD-r²SCAN, and missed in the other two. 55 of 57 were found, and missed by 0.13 eV on average (10% of the gap), and by up to 0.67. DD-r²SCAN's missed by 0.13, HISS's by 0.18 and r²SCAN's by 0.28. Differences within a host missed by 0.14 eV, which is 90% of their mean size, though those over 0.2 eV had the right sign in 93% of pairs. The only three in oxides (Ga₂O₃ and ZnO) were all about 0.4 eV too shallow (34 to 71% of their depth). HSE06's gaps of GaN and AlN are 8% too narrow, and the other hybrids' 5 to 16% too wide. Oxides' gaps may be further off.", "relaxation_energies": "Missed. 20 were too large by 0.17 eV on average (53% of the measured mean), as an offset and not a factor, and the other hybrids' were larger still. In GaN about 0.07 eV of that comes from how the measured ones are defined. Changes within a host were good to 28%, and those over 0.1 eV had the right sign in 96% of pairs. Ten phonon energies were 37% too low, largely as they leave out the ions beyond the cell.", "light": "Missed. All 16 energies were too low, by 0.45 eV on average (17%; DD-r²SCAN's missed by 12% and HISS's by 11%) and by up to 1.3 in ZnO, though changes over 0.2 eV within a host all had the right sign. Ten widths in GaN were within 11% on average, but their order was unreliable.", "cross_sections": "Missed badly. 30 of 44 got a value. The 16 that release under three times their relaxation energy were off by a median factor of 10, and by up to 10⁵. The other 14 were off by a median factor of about 6,000, and by up to 10¹⁰ or more, nearly all too low, as were all 7 at attractive centres.", "barriers": "Missed. The cross-sections' own had a value for only 11, which missed by 0.02 eV on average, or as much as their size. Of the 16 classical barriers on the curves, 8 were under 0.1 eV, and the rest were 0.12 to 2.3 eV. So a high barrier or a small cross-section here doesn't show that the real capture is slow."}, "known_error": "A random sample, of 69 levels of 25 defects, was repeated in HSE06 in a cell about twice as large, at one k-point. In gaps over 2 eV the levels moved by 0.3% of the gap on average, the relaxation energies by 1.5% of their mean and the barriers by 5% of theirs. In narrower gaps those were 1.3%, 7% and 27%, the last mostly in a few cases. Cross-sections typically moved under twofold, but at worst by over 10⁵ (in Ge). By the later, fuller set of those repeats, about one in nine distances between the minima, and one in seven Huang–Rhys factors, moved by 10% or more. Searching 26 crossings in all coordinates changed their barriers by about 20% of their mean, and lowered 5 by over 0.1 eV. In a small cell, VASP's HSE06 repeated 172 sums of the two relaxation energies to 0.3% of their mean in the wider gaps, and to 0.5% in the narrower. In one more it ended in another electronic state, and was 55% higher. A barrier that rests on an extended curve is rough. Searching 61 defects again, with three times the random moves, found a lower state at 7 of their 183 stable charges (4%).", "definitions": "Q is the mass-weighted distance along the straight line from the higher charge's minimum (x = 0) to the lower's (x = 1). A charge's relaxation energy is its energy at the other's structure above its own minimum. Its phonon energy is from the cell's curvature along Q about that minimum, and its Huang–Rhys factor counts the phonons in its relaxation. A barrier on the curves is the least classical energy at which the two states meet, with the carrier at its band's edge. Tunnelling or a crossing off the line can make a real activation energy far lower, and a repulsive centre's field adds to it. Marcus's is (released − λ)²/4λ, for the mean relaxation energy λ, where the two are within twofold. A capture is inverted if it releases more than the final charge's relaxation energy. Light's energies are vertical ones, between the level and that band's edge. They're given where they lie in the gap and both charges keep the carrier on the defect, and don't show that it glows. A width is at half height, for a Gaussian. It takes one vibration along the line for all those in the cell, and so is narrower than they would give wherever soft and stiff ones both take part. A cross-section is for direct capture by many phonons alone, into one final structure, and is the coefficient over √(3kT/m), with the density-of-states mass. It leaves out capture through excited or hydrogen-like states, other vibrations, Auger capture and light, so a real one can be far larger. The carrier is taken to be in its band, though many oxides trap holes by themselves. A host's atom between the sites, with an empty site beside it, has sometimes just swung aside by about 1 Å, with its bonds whole. A small v is a vacancy.", "notes_with_values_in_HSE06_unless_they_name_another_method": ["Some of these results are doubtful; see the notes after them."], "band_gap_eV": {"HSE06": 5.77, "DD-r²SCAN": 6.95, "HISS": 6.62, "r²SCAN": 4.99}, "level_above_valence_band_eV": {"HSE06": 1.1, "DD-r²SCAN": 1.71, "HISS": 1.55, "r²SCAN": 0.6}, "distance_between_the_minima_u½Å": {"HSE06": 2.79, "DD-r²SCAN": 2.95, "HISS": 2.91, "r²SCAN": 2.61}, "longest_move_of_an_atom_Å": {"HSE06": 0.4, "DD-r²SCAN": 0.44, "HISS": 0.47, "r²SCAN": 0.36}, "part_of_each_relaxation_energy_from_ions_beyond_the_cell_eV": 0.21, "states": [{"charge": 0, "net_spin_μB": 1, "structure_in_HSE06": "One Si lies between the sites, with 1 O at 1.62 Å and 3 N at 1.71 to 1.75 Å. One O lies between the sites, with 1 Si at 1.62 Å. One H lies between the sites, with 1 N at 1.00 Å. A 4-fold site of Si is empty, 1.09 Å from the Si, 2.71 Å from the O and 1.25 Å from the H.", "relaxation_is_a_rough_one_from_an_extended_curve_in": "HSE06, DD-r²SCAN and r²SCAN", "relaxation_energy_eV": {"HSE06": 1.29, "DD-r²SCAN": 1.5, "HISS": 1.49, "r²SCAN": 1.06}, "phonon_energy_meV": {"HSE06": 41, "DD-r²SCAN": 43, "HISS": 44, "r²SCAN": 39}, "Huang_Rhys_factor": {"HSE06": 28.0, "DD-r²SCAN": 31.0, "HISS": 31.0, "r²SCAN": 23.0}}, {"charge": -1, "net_spin_μB": 0, "structure_in_HSE06": "One Si lies between the sites, with 1 O at 1.58 Å and 3 N at 1.73 to 1.77 Å. One O lies between the sites, with 2 Si at 1.58 to 1.95 Å. One H lies between the sites, with 1 N at 1.00 Å. A 4-fold site of Si is empty, 1.31 Å from the Si, 2.89 Å from the O and 0.98 Å from the H.", "relaxation_energy_eV": {"HSE06": 1.46, "DD-r²SCAN": 1.47, "HISS": 1.52, "r²SCAN": 1.27}, "phonon_energy_meV": {"HSE06": 44, "DD-r²SCAN": 44, "HISS": 45, "r²SCAN": 41}, "Huang_Rhys_factor": {"HSE06": 30.0, "DD-r²SCAN": 31.0, "HISS": 31.0, "r²SCAN": 27.0}}], "electron_capture": {"reaction": "H_i–O_i(0) + e⁻ → H_i–O_i(-1)", "centre": "neutral", "energy_released_eV": {"HSE06": 4.67, "DD-r²SCAN": 5.24, "HISS": 5.07, "r²SCAN": 4.39}, "barrier_on_the_curves_eV": {"HSE06": "over 2.5", "DD-r²SCAN": "over 2.5", "HISS": "over 2.5", "r²SCAN": "over 2.5"}, "Marcus's_barrier_eV": {"HSE06": 1.97, "DD-r²SCAN": 2.38, "HISS": 2.11, "r²SCAN": 2.23}, "emitted_light_eV": {"HSE06": 3.21, "DD-r²SCAN": 3.77, "HISS": 3.55, "r²SCAN": 3.13}, "its_width_at_0_K_eV": {"HSE06": 0.6, "DD-r²SCAN": 0.58, "HISS": 0.59, "r²SCAN": 0.58}, "absorbed_light_that_frees_the_carrier_eV": {"HISS": 6.57}, "doubts_on_the_cross_section": "In HSE06 the capture releases over three times its relaxation energy, where one vibration gives far too little, and other routes usually take over.", "direct_multiphonon_cross_section_at_300_K_cm²": {"HSE06": "under 1e-24", "DD-r²SCAN": "under 1e-24", "HISS": "under 1e-24", "r²SCAN": "under 1e-24"}, "in_HSE06": {"coupling_eV_per_u½Å": 0.018, "coupling_taken_at": "H_i–O_i(0)", "Sommerfeld_factor_at_300_K": 1.0}}, "hole_capture": {"reaction": "H_i–O_i(-1) + h⁺ → H_i–O_i(0)", "centre": "attractive", "energy_released_eV": {"HSE06": 1.1, "DD-r²SCAN": 1.71, "HISS": 1.55, "r²SCAN": 0.6}, "barrier_rests_on_an_extended_curve_in": "HSE06, DD-r²SCAN, HISS and r²SCAN", "barrier_on_the_curves_eV": {"HSE06": 0.01, "DD-r²SCAN": 0.01, "HISS": 0.0, "r²SCAN": 0.06}, "Marcus's_barrier_eV": {"HSE06": 0.01, "DD-r²SCAN": 0.01, "HISS": 0.0, "r²SCAN": 0.07}, "emitted_light_eV": {"HISS": 0.06}, "absorbed_light_that_frees_the_carrier_eV": {"HSE06": 2.56, "DD-r²SCAN": 3.18, "HISS": 3.07, "r²SCAN": 1.86}, "doubts_on_the_cross_section": "A value over 4.2e-14 cm² passes what s-wave scattering allows at 300 K, so it only shows that the capture is very fast.", "direct_multiphonon_cross_section_at_300_K_cm²": {"HSE06": 1.2e-13, "DD-r²SCAN": 1.2e-13, "HISS": 1.8e-13, "r²SCAN": 1.8e-14}, "its_range_among_the_hybrids_in_decades": 0.2, "in_HSE06": {"coupling_eV_per_u½Å": 0.021, "coupling_taken_at": "H_i–O_i(0)", "Sommerfeld_factor_at_300_K": 21.0, "coefficient_at_300_K_cm³_per_s": 1.4e-06, "cross_section_cm²": {"150 K": 2.7e-13, "450 K": 7.5e-14}, "its_activation_energy_near_300_K_eV": -0.03}}, "agreement_between_methods": {"the_level_lies": {"in the gap's lower half": "HSE06, DD-r²SCAN, HISS and r²SCAN"}, "the_lower_barrier_on_the_curves_is": {"the hole's": "HSE06, DD-r²SCAN, HISS and r²SCAN"}, "the_electron's_capture_is": {"inverted": "HSE06, DD-r²SCAN, HISS and r²SCAN"}, "the_hole's_capture_is": {"not inverted": "HSE06 and r²SCAN", "inverted": "DD-r²SCAN and HISS"}, "range_of_λ_among_the_hybrids_as_percent_of_its_mean": 9}, "atoms_in_HSE06": {"orbital_that_takes_the_carrier": "By Löwdin's projections at x = 0.5 and one k-point, which can make like atoms differ, it has 50% on O1 (mostly p) and 30% on N5 (mostly p), and 3% on the half of the atoms that is furthest from the defect.", "bonds_and_near_distances_that_change_most_Å_from_0_to_-1": ["Si3–O1 2.417 → 1.950", "O1–N5 2.20 → 2.43", "Si3–N7 1.738 → 1.923", "Si4–N5 1.776 → 1.733", "Si6–N8 1.733 → 1.774", "N5–Si5 1.774 → 1.732", "Si1–O1 1.619 → 1.582"], "columns": "atom | place at x = 0, in Å from the defect's middle | move to x = 1, in Å | moments at x = 0 and 1, in μB | Bader charges likewise", "nearest_atoms": ["Si1 | -0.35 0.22 0.16 | -0.18 0.12 -0.01 | 0.02 0.00 | 3.21 3.20", "O1 | -1.73 1.07 0.14 | -0.13 0.13 0.00 | 0.57 0.00 | -1.16 -1.66", "H1 | 1.50 -0.95 -0.45 | -0.13 0.07 0.38 | 0.00 0.00 | 0.39 0.40", "N1 | 2.12 -1.48 0.13 | 0.01 -0.02 0.01 | 0.00 0.00 | -2.00 -2.01", "N2 | -0.87 -1.41 0.15 | -0.03 0.05 0.00 | 0.03 0.00 | -2.38 -2.40", "N3 | 0.48 0.66 1.61 | -0.07 0.03 -0.02 | 0.00 0.00 | -2.39 -2.39", "N4 | 0.49 0.65 -1.30 | -0.07 0.04 0.02 | 0.00 0.00 | -2.39 -2.39", "N5 | -0.41 2.83 0.15 | 0.17 0.18 0.00 | 0.28 0.00 | -2.15 -2.38", "Si2 | 3.63 -0.70 0.15 | 0.00 0.00 0.00 | 0.00 0.00 | 3.20 3.20", "Si3 | -2.08 3.46 0.15 | 0.08 -0.31 0.00 | 0.01 0.00 | 3.19 3.19", "N6 | -4.32 1.01 0.15 | -0.08 0.01 0.00 | 0.02 0.00 | -2.37 -2.37", "Si4 | 0.41 2.39 1.66 | 0.03 0.04 -0.03 | 0.01 0.00 | 3.19 3.19", "Si5 | 0.41 2.38 -1.36 | 0.03 0.04 0.03 | 0.01 0.00 | 3.18 3.19", "N7 | -1.83 5.18 0.15 | -0.01 -0.12 0.00 | 0.00 0.00 | -2.39 -2.34", "Si6 | -0.25 5.87 0.15 | -0.04 -0.09 0.00 | 0.00 0.00 | 3.19 3.17", "N8 | -0.42 7.59 0.15 | -0.02 -0.04 0.00 | 0.00 0.00 | -2.39 -2.38"]}, "curves_in_HSE06": {"columns": "x | Q in u½Å | the cell's energy in eV above its own minimum, of H_i–O_i(0) | of H_i–O_i(-1). Brackets mark a point that the curve leaves out, as one charge's electrons are changing their state there or before it, and a dash one that wasn't obtained.", "points": ["-1.11 | -3.11 | 2.604 | 6.236", "-0.84 | -2.34 | 1.413 | 4.523", "-0.57 | -1.60 | 0.622 | 3.182", "-0.32 | -0.89 | 0.181 | 2.182", "0.00 | 0.00 | 0.000 | 1.253", "0.25 | 0.70 | 0.091 | 0.731", "0.50 | 1.40 | 0.326 | 0.349", "0.75 | 2.10 | 0.650 | 0.097", "1.00 | 2.79 | (0.845) | 0.000", "1.31 | 3.66 | (1.006) | 0.200", "1.52 | 4.26 | (1.414) | 0.643", "1.73 | 4.85 | (2.183) | 1.447", "1.93 | 5.41 | (3.361) | 2.656"]}, "repeats": {"HSE06_in_84_sites_at_one_k_point": {"note": "A relaxation energy is a rough one, from an extended curve.", "level_above_valence_band_eV": 1.06, "distance_u½Å": 2.71, "relaxation_energies_eV": [1.27, 1.44], "barriers_eV": {"electron": "over 2.5", "hole": 0.01}}, "HSE06_in_336_sites_at_one_k_point": {"note": "A relaxation energy is a rough one, from an extended curve.", "level_above_valence_band_eV": 1.09, "distance_u½Å": 2.99, "relaxation_energies_eV": [1.31, 1.47], "barriers_eV": {"electron": "over 2.5", "hole": 0.01}, "cross_sections_at_300_K_cm²": {"electron": "under 1e-24", "hole": 1.3e-13}}}, "host_crystal": {"primitive_cell_Å": ["0.0000 0.0000 -2.9061", "3.8027 -6.5865 0.0000", "-7.6055 0.0000 0.0000"], "supercell_matrix": [[0, 2, 1], [0, 1, -1], [-4, -1, 0]], "nearest_image_Å": 13.2, "means_over_directions_in_r²SCAN": {"optical_permittivity": 4.02, "static_permittivity": 7.75, "mean_longitudinal_optical_phonon_meV": 130}, "masses_of_one_band_and_valley_in_HSE06": {"electron": {"density_of_states": 0.71, "harmonic_mean": 0.47}, "hole": {"density_of_states": 1.0, "harmonic_mean": 0.96}}}, "notes_on_the_results": {"notes_with_values_in_HSE06_unless_they_name_another_method": ["This H_i–O_i(0) lies 0.11 eV above the lowest that was found at that charge, and so is metastable. The level between the two charges' lowest states is at 1.21 eV from the valence band's edge.", "H_i–O_i(0) is never the lowest charge (a negative U), by at least 0.02 eV: +1 and -1 are equal at 1.23 eV from the valence band's edge."]}, "run_times": ["HSE06 relaxation and search for lower electronic states in our DFT code, 4 runs (170 atoms): 19 to 35 s each on one H200.", "HSE06 in our DFT code: both charges' relaxations, the points of both curves, and the searches for lower electronic states, 3 runs (86 to 338 atoms): 116 to 449 s each on one H200.", "HSE06 relaxation of the perfect supercell, and band edges in the primitive cell, in our DFT code, 3 runs (84 to 336 atoms): 9 to 15 s each on one H200.", "HSE06 electron–phonon couplings with the band edges in our DFT code, 2 runs (170 to 338 atoms): 74 to 228 s each on one H200.", "DD-r²SCAN in our DFT code: both charges' relaxations, the points of both curves, and the searches for lower electronic states (170 atoms): 177 s on one H200.", "DD-r²SCAN relaxation of the perfect supercell, and band edges in the primitive cell, in our DFT code (168 atoms): 16 s on one H200.", "HISS in our DFT code: both charges' relaxations, the points of both curves, and the searches for lower electronic states (170 atoms): 210 s on one H200.", "HISS relaxation of the perfect supercell, and band edges in the primitive cell, in our DFT code (168 atoms): 27 s on one H200.", "r²SCAN in our DFT code: both charges' relaxations, the points of both curves, and the searches for lower electronic states (170 atoms): 560 s on 32 vCPUs (Intel Xeon).", "r²SCAN relaxation of the perfect supercell, and band edges in the primitive cell, in our DFT code (168 atoms): 9 s on 32 vCPUs (AMD EPYC)."]}